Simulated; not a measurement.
{"formula": "TiW", "space_group": "Fd-3m", "property": "orbital make-up of the electronic states", "method": {"name": "r²SCAN, with Löwdin's projections of the states", "program": "our DFT code", "known_error": "In our tests on 61 crystals, our DFT code and VASP agreed within 0.05 eV on a centre and 1 point on a share nine times in ten, but another choice of orbitals often changes a share by 10 to 60% of itself, and typically moves a centre by 0.1 eV, or by 0.3 for an early metal's d and 0.7 for a metal's p."}, "notes": ["Our DFT code projects the states on free atoms' orbitals, made orthogonal by Löwdin's method, and our own script averages over energy, so counts and shares are approximate.", "A shell's centre is the mean energy of the middle 80% of its filled states, over all its element's atoms, and its marks are the means around their 10% and 90% points. Its count includes its share of the bonds, so a formally empty shell has one too.", "Energies are from the Fermi level, and states are counted down to −17 eV. A shell may have gaps between its marks, so its centre is a mean and needn't be a level. Weight in a distant band can pull a mark far out, and the centre too.", "Densities of states are of both spins, and are converged to about 5%, except beside narrow peaks and in dips. Those at the Fermi level are averaged over about 0.1 eV, so beside a steep edge they take in its tail.", "The rest of the states lies in shells that aren't named, such as most elements' outer s, or in no orbital, as between the atoms. Most metals' empty p shells aren't projected on, so their neighbours' counts and shares take in part of that weight.", "These states are calculated without spin–orbit coupling, which would split W 5d.", "The remaining notes are on the crystal's structure and ground state.", "r²SCAN can give a metal moments that are too large, or that the real one lacks, and can choose the wrong order."], "structure": {"origin_choice": 2, "cell": {"a": 6.366}, "sites": [["Ti", "8a", 0.125, 0.125, 0.125], ["W", "8b", 0.375, 0.375, 0.375]], "relaxed_in": "r²SCAN", "starting_structure": "an ordered model of a disordered alloy, made by putting other elements into a structure from the Materials Project or the Crystallography Open Database and relaxing it with the learned potential PET-OMat"}, "values": {"filled_shells": {"Ti 3d": {"electrons_per_atom": 2.9, "centre_eV": -1.53, "lower_mark_eV": -3.6, "upper_mark_eV": -0.2}, "W 5d": {"electrons_per_atom": 5.1, "centre_eV": -2.13, "lower_mark_eV": -3.7, "upper_mark_eV": -0.6}}, "states_at_the_fermi_level_per_eV_per_atom": 1.38, "mean_states_per_eV_per_atom_in_ranges_from_the_fermi_level": {"−1.5 to 0 eV": 1.16, "−0.3 to 0 eV": 1.24, "0 to 0.3 eV": 1.09, "0 to 1.5 eV": 0.68}, "shares_at_the_fermi_level_percent": {"Ti 3d": 59, "W 5d": 26, "the rest": 15}, "states_at_the_fermi_level_per_eV_per_atom_of_its_element": {"Ti 3d": 1.63, "W 5d": 0.73}}, "ground_state": {"method": "r²SCAN", "program": "our DFT code", "energy_above_hull_meV_per_atom": 36, "magnetic_order": "ferromagnetic"}, "notes_on_the_results": {"notes": ["Within 1.5 eV of the Fermi level the density of states, per eV and atom and averaged over about 0.1 eV, is highest (1.42) at −0.05 eV. It stays above half of that from −2.12 to +0.72 eV. Within 1.5 eV of the Fermi level it is lowest (0.39) at +1.35 eV."]}, "run_times": {"this_property": ["Our DFT code, r²SCAN single point with density of states (4 atoms, 10×10×10 k-mesh, 18×18×18 k-mesh for the density of states, spin-polarised): 26 s on 4 vCPUs (AMD EPYC)."]}}